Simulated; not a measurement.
{"title": "HF breaking the Si–Si back bond of (*GeH)(*Si)₂Si(OH), with a second HF as the proton's relay, on Si₀.₅Ge₀.₅(100), with OH on each dimer's Si and H on its Ge, on alternate sides of the row, at site 6", "sort": "cleavage of a back bond", "process": "chemical etching, by neutral molecules or atoms in a vacuum, with no ions, light or solvent", "equation": "(*GeH)(*Si)₂Si(OH) + HF(g) + HF(g) → (*GeH)(*Si)SiF(OH) + *SiH + HF(g)", "notation": "A star marks an atom that is bound to the rest of the solid, a dot a dangling bond, and (g) one molecule or atom in the gas.", "surface": "Si₀.₅Ge₀.₅(100), with OH on each dimer's Si and H on its Ge, on alternate sides of the row.", "molecules": ["HF, hydrogen fluoride"], "series": [{"series": "A molecule breaks one of a surface atom's bonds (the etchant: HF; the surface: Si₀.₅Ge₀.₅(100), with OH on each dimer's Si and H on its Ge, on alternate sides of the row; the site: 6; the bond: to *Si (a back bond); the atom's end groups: (OH); the atom's bonds to the solid: 3)", "what_changes": "the proton's relay", "here": "HF"}, {"series": "A molecule breaks one of a surface atom's bonds (the etchant: HF; the proton's relay: HF; the surface: Si₀.₅Ge₀.₅(100), with OH on each dimer's Si and H on its Ge, on alternate sides of the row; the site: 6; the atom's end groups: (OH); the atom's bonds to the solid: 3; the kind of bond: one to the solid)", "what_changes": "the bond", "here": "to *Si (a back bond)"}, {"series": "A molecule breaks one of a surface atom's bonds (the etchant: HF; the proton's relay: HF; the atom's end groups: (OH); the atom's bonds to the solid: 3; the kind of bond: one to the solid)", "what_changes": "the surface and its site, and where an atom has unlike bonds the one that breaks", "here": "Si₀.₅Ge₀.₅(100), with OH on each dimer's Si and H on its Ge, on alternate sides of the row; site 6; (*GeH)(*Si)₂Si(OH); bond to *Si (a back bond)"}], "method": {"slab": "The slab was cut from the bulk crystal, with 7 atomic layers and an H-capped back. The lowest 2 layers and their H are held. The best arrangements from annealing with the learned potential PET-MAD-S were at most 0.01 eV lower in DFT. For this record DFT relaxed all but the 32 held atoms of the slab's 84 (Ge₂₈Si₂₈H₂₄O₄), in a periodic cell of 11.07 by 11.07 Å at 90° (1.22 nm²) that is 27.5 Å high. The cell's sides and the held atoms' places were set beforehand, with our DFT code, another plane-wave PAW code.", "dft": "Plane-wave PAW DFT in VASP 6.6.1, with a cutoff of 500 eV, a 2×2 mesh of k-points shifted from Γ by 0.5 and 0.5 of a step, Gaussian smearing of 0.01 eV and a dipole correction. Each gas is one molecule in a box, at the same cutoff. The PAW datasets are VASP's F_GW_new, Ge_GW, H_GW, O_GW_new and Si, whose projectors are applied in real space on slabs. Structures were converged on r²SCAN+rVV10's own forces, to 0.03 eV/Å unless a doubt says otherwise, by our optimiser, in which a learned potential only chooses the next point. Each energy is then a single point from a fresh start, with its total moment held at a whole number. Where a closed shell on a slab had orbitals that polarise easily, or a narrow gap, a start with opposed moments was tried too, and a triplet if that won, if the gap was narrow or, in r²SCAN+rVV10, if one atom had filled and empty levels close together. A molecule with a small gap was tried at other total moments. Other methods began from r²SCAN+rVV10's moments, and on a slab kept an open shell's total. The lowest state is given, and that search can miss a lower one. The values in HSE06-D3(BJ), rev-vdW-DF2 and RPBE are such single points on r²SCAN+rVV10's structures, and not those methods' own minima or saddles. RPBE has no dispersion term, so can put a state that dispersion binds, as it does a large adsorbed molecule, far too high. Short launches in RPBE start each run, seed its spins, and print the charges of r²SCAN+rVV10's orbitals, which they then hold still. Their energies and forces, of which VASP can warn, aren't used. HSE06's exact exchange is on VASP's coarser grid (PRECFOCK = Fast), which by an estimate puts about 1% of such cases off by 0.02 to 0.05 eV, or over 10% of a small value.", "search": "Paths were searched with the potential PET-MAD (PET-MAD-S 1.6, learned from r²SCAN without spin), with D3(BJ) added. From 2 choices of reacting atoms it relaxed 179 poses with the bonds half made, tried to climb from 26 of them to saddles, and drove the bonds from 16 other starts, and found 15 paths, repeats included. 8 of the lowest paths were then tried in DFT. The record gives one that runs downhill from the gas if there is one, and otherwise the lowest, preferring those without side reactions. Each saddle has a negative curvature in DFT, and was followed down on both sides. A lower path, or another reaction altogether, may exist. Any barrier between the gas and the path's start wasn't searched for in DFT. Beside those counts, a second search from 40 new starts, with another learned potential, offered DFT two further paths. The lowest product was also sought by a second search, from new starts. Adsorbed forms were then sought again, by 236 relaxations on PET-MAD, this time also keeping those in which a proton passes to a base. DFT relaxed none of the new forms.", "clusters": "A value “on a cluster” is the slab's in HSE06-D3(BJ), plus the named method's less HSE06-D3(BJ)'s on H18F2Ge5OSi4, which is cut from each structure around the reacting atoms, with H on its 13 cut bonds. A gas is its own cluster. Those runs are PySCF's, all-electron and scalar-relativistic (X2C), with density fitting and no counterpoise correction. The functionals are in x2c-TZVPPall with added diffuse functions, and the VV10 and rVV10 terms are evaluated on densities that were converged without them. Whatever the cluster leaves out, such as most of a molecule's binding by dispersion, stays the hybrid's. As a test of the cut, the change from r²SCAN+rVV10 to HSE06-D3(BJ) in the barrier differs by 0.02 eV between cluster and slab, or 1% of that value. In six steps of deposition, ωB97M-V's values on a cluster lay a mean 0.07 eV (6%) from its values on the whole slab in our DFT code, mostly binding more, and 0.19 eV (25%) for one adsorption.", "zero_point_terms": "They are harmonic, from the vibrations of 15 atoms at and around the reacting bonds, with all the others held. DFT's are from central differences of 0.03 Å, which soften the turning of an X–H, so that a free H₂'s or HF's reads up to about 200i cm⁻¹. "}, "known_errors": ["Where 17 saddles from the same search were set against experiments, mostly for small molecules on silicon and metals, r²SCAN+rVV10's energy from the gas was off by 0.38 eV on average (70% of their mean size), and too low in 16. Against seven measured activation energies of eliminations from silanes, halodisilanes and germanes in the gas, r²SCAN+rVV10 with zero-point terms was off by 0.18 eV on average (8%), and missed our mark on the changes between like reactions (0.28 eV off, or about 100% of their mean size). On those molecules ωB97M-V (7%) and CCSD(T) (5%) met our marks. The highest step of one atom's removal didn't predict the measured activation energies of eight whole etches of Si and SiO₂, and missed our mark. Three of those, all by halogens or their atoms, had a stage for which no path to a stable product was found, and the other five were off by 0.8 eV on average (about 80%). These checks, and any counts of repeated searches, are from calculations in our DFT code, another code. The quickest 26 of 28 steps that were searched afresh in both codes had the same sort of outcome, though in one a search found only a part of the path. Their r²SCAN+rVV10 barriers and other energies differed by a mean 0.018 eV (under 2%), and by at most 0.05 eV but for two reaction energies (0.13 and 0.28 eV), whose searches probably found different products. The other 2 weren't compared.", "In a random 44 steps with a whole barrier, a harder search from another seed moved that by a mean 0.04 eV (3%), and lowered no highest saddle by over 0.05 eV, but in two it found only a barrier 0.3 or 0.5 eV (5 or 48%) higher. Of eight with a partial or stray path, it lowered one by 1.05 eV (75% of those barriers' mean). Of 11 with no barrier, it gave a saddle in one. ", "Energies are electronic ones, extrapolated to no smearing, with no zero-point, thermal or entropy terms and no spin–orbit coupling. They hold for this slab and coverage, and the slab's size wasn't varied for this case.", "A lower adsorbed form may still lie nearby. "], "doubts": ["The alloy is one random arrangement, with each layer half Ge and every dimer Si–Ge, whereas Ge gathers at a real face."], "reacting_bonds": {"mechanism_searched": "The reacting Si atom gains F, and the Si atom from which it parts gains H. The proton goes by way of a second HF, which takes it and gives up one of its own.", "site_and_mechanism": "by a relay", "bonds_to_form": ["Si55–F85", "F87–H86", "Si47–H88"], "bonds_to_break": ["F85–H86", "F87–H88", "Si55–Si47"]}, "outcome": "Two saddles were found on the path.", "values": [{"quantity": "barrier", "definition": "The energy of saddle 1 less that of the adsorbed complex. It's the path's largest rise from a minimum to a later saddle. The path itself starts 0.22 eV above the latter, and no barrier between those two was calculated.", "eV": {"r²SCAN+rVV10": 1.42, "HSE06-D3(BJ)": 1.67, "rev-vdW-DF2": 1.38, "RPBE": 1.59, "ωB97M-V on a cluster": 1.7}, "agreement": "The slab's 3 methods with dispersion span 0.29 eV, or 20% of r²SCAN+rVV10's value.", "zero_point_term_to_add_eV": {"r²SCAN+rVV10": -0.17}}, {"quantity": "saddle's energy from the gas", "definition": "The energy of saddle 1 less that of the reactants apart. It's negative where the saddle lies below the gas's level.", "eV": {"r²SCAN+rVV10": -0.02, "HSE06-D3(BJ)": 0.36, "rev-vdW-DF2": 0.01, "RPBE": 0.9, "ωB97M-V on a cluster": 0.43}, "agreement": "The slab's 3 methods with dispersion lie on both sides of zero, and span 0.38 eV.", "zero_point_term_to_add_eV": {"r²SCAN+rVV10": 0.0}}, {"quantity": "reverse barrier", "definition": "The energy of saddle 1 less that of the path's end. It's the largest such rise on the way back from the path's end.", "eV": {"r²SCAN+rVV10": 1.23, "HSE06-D3(BJ)": 1.3, "rev-vdW-DF2": 1.01, "RPBE": 1.14, "ωB97M-V on a cluster": 1.62}, "agreement": "The slab's 3 methods with dispersion span 0.29 eV, or 24% of r²SCAN+rVV10's value.", "zero_point_term_to_add_eV": {"r²SCAN+rVV10": -0.1}}, {"quantity": "adsorption energy", "definition": "The energy of the adsorbed complex less that of the reactants apart. It's negative where the gas binds, before it reacts. Only places near the reacting sites were searched.", "eV": {"r²SCAN+rVV10": -1.44, "HSE06-D3(BJ)": -1.31, "rev-vdW-DF2": -1.36, "RPBE": -0.68, "ωB97M-V on a cluster": -1.27}, "agreement": "The slab's 3 methods with dispersion agree on the sign, and span 0.13 eV, or 9% of r²SCAN+rVV10's value. RPBE, without dispersion, has the same sign as r²SCAN+rVV10.", "zero_point_term_to_add_eV": {"r²SCAN+rVV10": 0.16}}, {"quantity": "reaction energy", "definition": "The energy of the products apart less that of the reactants apart. It's negative where the step releases energy. The surface after was relaxed from this path's end, and may not be in its lowest form.", "eV": {"r²SCAN+rVV10": -0.69, "HSE06-D3(BJ)": -0.46, "rev-vdW-DF2": -0.5, "RPBE": -0.09, "ωB97M-V on a cluster": -0.7}, "agreement": "The slab's 3 methods with dispersion agree on the sign, and span 0.23 eV, or 33% of r²SCAN+rVV10's value. RPBE, without dispersion, has the same sign as r²SCAN+rVV10.", "zero_point_term_to_add_eV": {"r²SCAN+rVV10": 0.03}}, {"quantity": "reaction energy to the lowest product found", "definition": "The same equation's energy, to the lowest product of a separate search over sites and conformers, which a learned potential proposed and DFT relaxed. No path to that product was calculated. This case's series take this value. Its route or site: by a relay. In it Si48 is bonded to H88, Si35, Si40 and Ge56; Si55 is bonded to F85, O82, Si47 and Ge54; F85 is bonded to Si55; H88 is bonded to Si48.", "eV": {"r²SCAN+rVV10": -1.09, "HSE06-D3(BJ)": -0.84, "rev-vdW-DF2": -0.93, "RPBE": -0.52}, "agreement": "The slab's 3 methods with dispersion agree on the sign, and span 0.25 eV, or 23% of r²SCAN+rVV10's value. RPBE, without dispersion, has the same sign as r²SCAN+rVV10."}, {"quantity": "reaction energy before anything leaves", "definition": "The energy of the path's end less that of the reactants apart.", "eV": {"r²SCAN+rVV10": -1.25, "HSE06-D3(BJ)": -0.94, "rev-vdW-DF2": -0.99, "RPBE": -0.24, "ωB97M-V on a cluster": -1.19}, "agreement": "The slab's 3 methods with dispersion agree on the sign, and span 0.31 eV, or 25% of r²SCAN+rVV10's value. RPBE, without dispersion, has the same sign as r²SCAN+rVV10.", "zero_point_term_to_add_eV": {"r²SCAN+rVV10": 0.1}}, {"quantity": "desorption energy of what leaves", "definition": "The energy of the products apart less that of the path's end. It includes the surface's relaxation afterwards, and no barrier to it was searched for. In r²SCAN+rVV10 its surface after the step lies 0.40 eV above the lowest product found, so a better way to the gas may need up to that much less.", "eV": {"r²SCAN+rVV10": 0.56, "HSE06-D3(BJ)": 0.48, "rev-vdW-DF2": 0.49, "RPBE": 0.15, "ωB97M-V on a cluster": 0.49}, "agreement": "The slab's 3 methods with dispersion agree on the sign, and span 0.08 eV, or 14% of r²SCAN+rVV10's value. RPBE, without dispersion, has the same sign as r²SCAN+rVV10.", "zero_point_term_to_add_eV": {"r²SCAN+rVV10": -0.07}}], "rate_constants": {"about": "log₁₀ of rates in s⁻¹ over one saddle at one site, by harmonic transition-state theory. Each takes its method's energies, and r²SCAN+rVV10's quantum vibrations of the atoms that the zero-point terms cover, with those under 50 cm⁻¹ raised to that. The spread is that of the methods with dispersion. It isn't the whole error, since tunnelling, other paths, anharmonic motion and the other atoms' entropy are left out. None is given where a barrier is too low for the theory, or from a molecule that the method binds by under 3kT. They haven't been checked against measurements, and aren't rates of growth or etching.", "tables": [{"of": "From the adsorbed complex over saddle 1. The molecule can desorb instead, so this doesn't rank gases by how readily they react.", "rates": [{"celsius": 25, "log10_per_second": {"r²SCAN+rVV10": -9.0, "HSE06-D3(BJ)": -13.2, "rev-vdW-DF2": -8.2, "RPBE": -11.8, "ωB97M-V on a cluster": -13.7}, "spread_in_decades": 5.5}, {"celsius": 250, "log10_per_second": {"r²SCAN+rVV10": 0.2, "HSE06-D3(BJ)": -2.2, "rev-vdW-DF2": 0.6, "RPBE": -1.4, "ωB97M-V on a cluster": -2.5}, "spread_in_decades": 3.1}, {"celsius": 600, "log10_per_second": {"r²SCAN+rVV10": 5.1, "HSE06-D3(BJ)": 3.7, "rev-vdW-DF2": 5.4, "RPBE": 4.2, "ωB97M-V on a cluster": 3.5}, "spread_in_decades": 1.9}]}, {"of": "Backwards from the path's end over saddle 1. The molecule can desorb instead, so this doesn't rank gases by how readily they react.", "rates": [{"celsius": 25, "log10_per_second": {"r²SCAN+rVV10": -6.5, "HSE06-D3(BJ)": -7.8, "rev-vdW-DF2": -2.8, "RPBE": -5.0, "ωB97M-V on a cluster": -13.2}, "spread_in_decades": 10.4}, {"celsius": 250, "log10_per_second": {"r²SCAN+rVV10": 1.7, "HSE06-D3(BJ)": 1.0, "rev-vdW-DF2": 3.8, "RPBE": null, "ωB97M-V on a cluster": -2.1}, "spread_in_decades": 5.9}, {"celsius": 600, "log10_per_second": {"r²SCAN+rVV10": 6.0, "HSE06-D3(BJ)": 5.6, "rev-vdW-DF2": 7.3, "RPBE": null, "ωB97M-V on a cluster": 3.8}, "spread_in_decades": 3.5}]}]}, "notes": ["Where two minima follow each other on the path, the saddle between them wasn't located. They can differ in conformation or in bonding."], "states": {"about": "All of these are r²SCAN+rVV10's, unless a key names another method. An atom's number is its place in the cell, and a bonded neighbour is any atom within about 1.3 times the sum of the covalent radii, which at a saddle can be a mere contact. Energies count from the surface before the step, with any arriving gas far away. An imaginary wavenumber is from DFT's curvature along a direction that the optimiser's model gave, so its size is roughly a lower limit. Stiff vibrations are the harmonic ones above 1300 cm⁻¹, of the atoms around the reacting bonds alone. A slab's gap and edges are those of the whole thin slab at its k-points, surface states and underside included, so they aren't the material's own. Those points omit Γ, so they can overstate even the slab's gap, and serve only to compare states. Where a molecule has no bound empty level, its LUMO is a state of its box. The dipole is the whole cell's, and is positive where its positive end is on top. Bader's charges are left out where their basins were doubtful, and on a slab with covalent bonds between like atoms, where their signs can mislead. Hirshfeld's are on another scale, and are usually several times smaller. ", "in_order": [{"state": "the surface before the step", "is": "a minimum", "lengths_Å": {"Si55–Si47": 2.35}, "stiff_vibrations_per_cm": [2059, 2068, 3799], "bonded_neighbours_Å": {"Si47": "Si55 2.35, Ge38 2.39, Ge50 2.40, Ge39 2.41", "Si55": "O82 1.66, Si47 2.35, Si48 2.36, Ge54 2.47"}, "hirshfeld_charges_e": {"Si47": 0.0, "Si55": 0.17}, "gap_eV": {"r²SCAN+rVV10": 1.49, "HSE06-D3(BJ)": 1.89}, "band_edges_from_the_vacuum_eV": {"r²SCAN+rVV10": {"highest_filled": -4.73, "lowest_empty": -3.24}, "HSE06-D3(BJ)": {"highest_filled": -4.99, "lowest_empty": -3.1}}, "dipole_e_Å": 0.22}, {"state": "the first arriving gas", "is": "a molecule of HF", "lengths_Å": {"F85–H86": 0.92}, "stiff_vibrations_per_cm": [4055], "bonded_neighbours_Å": {"F85": "H86 0.92", "H86": "F85 0.92"}, "hirshfeld_charges_e": {"F85": -0.22, "H86": 0.22}, "homo_lumo_gap_eV": {"r²SCAN+rVV10": 9.72, "HSE06-D3(BJ)": 10.73}}, {"state": "the second arriving gas", "is": "a molecule of HF", "lengths_Å": {"F87–H88": 0.92}, "stiff_vibrations_per_cm": [4055], "bonded_neighbours_Å": {"F87": "H88 0.92", "H88": "F87 0.92"}, "hirshfeld_charges_e": {"F87": -0.22, "H88": 0.22}, "homo_lumo_gap_eV": {"r²SCAN+rVV10": 9.72, "HSE06-D3(BJ)": 10.73}}, {"state": "the adsorbed complex", "is": "a minimum off the path, the lowest that was found with the gas whole, which may lie at another site", "energy_eV": -1.44, "lengths_Å": {"F87–H86": 3.38, "F85–H86": 0.97, "F87–H88": 0.97, "H86–O82": 1.56, "H88–O79": 1.56}, "stiff_vibrations_per_cm": [2073, 2077, 3036, 3106, 3630], "bonded_neighbours_Å": {"O79": "H80 0.96, Si53 1.70", "O82": "H83 0.97, Si55 1.69", "F85": "H86 0.97", "H86": "F85 0.97", "F87": "H88 0.97", "H88": "F87 0.97"}, "hirshfeld_charges_e": {"O79": -0.23, "O82": -0.24, "F85": -0.2, "H86": 0.12, "F87": -0.19, "H88": 0.13}, "gap_eV": {"r²SCAN+rVV10": 1.46, "HSE06-D3(BJ)": 1.87}, "dipole_e_Å": 0.02}, {"state": "the path's start", "is": "a minimum", "energy_eV": -1.22, "lengths_Å": {"Si55–F85": 4.07, "F87–H86": 1.63, "Si47–H88": 3.54, "F85–H86": 0.95, "F87–H88": 0.99, "Si55–Si47": 2.35}}, {"state": "saddle 1", "is": "a saddle", "energy_eV": -0.02, "lengths_Å": {"Si55–F85": 3.48, "F87–H86": 1.33, "Si47–H88": 1.72, "F85–H86": 1.02, "F87–H88": 1.4, "Si55–Si47": 2.65}, "angles_deg": {"H86–F85–Si55": 57, "Si47–Si55–F85": 109, "F85–H86–F87": 172, "H88–F87–H86": 125, "F87–H88–Si47": 147, "Si55–Si47–H88": 44}, "imaginary_wavenumber_per_cm": 843, "stiff_vibrations_per_cm": [2086, 2113, 2365, 3641], "bonded_neighbours_Å": {"Si47": "H88 1.72, Ge50 2.40, Ge38 2.41, Ge39 2.43, Si55 2.65", "Si55": "O82 1.64, H88 1.85, Si48 2.36, Si47 2.65, Ge54 2.44", "F85": "H86 1.02", "H86": "F85 1.02", "F87": "none", "H88": "Si47 1.72, Si55 1.85"}, "hirshfeld_charges_e": {"Si47": 0.05, "Si55": 0.23, "F85": -0.19, "H86": 0.1, "F87": -0.2, "H88": 0.0}, "gap_eV": {"r²SCAN+rVV10": 1.54, "HSE06-D3(BJ)": 1.93}, "dipole_e_Å": -0.18}, {"state": "intermediate 1", "is": "a minimum", "energy_eV": -0.46, "lengths_Å": {"Si55–F85": 3.41, "F87–H86": 1.09, "Si47–H88": 1.59, "F85–H86": 1.19, "F87–H88": 2.35, "Si55–Si47": 3.14}, "other_bonds_since_the_reactants": "Si55–H88 formed"}, {"state": "intermediate 2", "is": "a minimum", "energy_eV": -0.39, "lengths_Å": {"Si55–F85": 3.02, "F87–H86": 1.1, "Si47–H88": 1.58, "F85–H86": 1.19, "F87–H88": 2.76, "Si55–Si47": 3.14}, "other_bonds_since_the_reactants": "Si55–H88 formed"}, {"state": "saddle 2", "is": "a saddle", "energy_eV": -0.36, "lengths_Å": {"Si55–F85": 2.48, "F87–H86": 1.07, "Si47–H88": 1.59, "F85–H86": 1.22, "F87–H88": 2.74, "Si55–Si47": 3.13}, "angles_deg": {"H86–F85–Si55": 107, "Si47–Si55–F85": 74, "F85–H86–F87": 175, "H88–F87–H86": 58, "F87–H88–Si47": 88, "Si55–Si47–H88": 14}, "stiff_vibrations_per_cm": [1686, 1903, 2111, 2122, 3673], "bonded_neighbours_Å": {"Si47": "H88 1.59, Ge38 2.37, Ge50 2.37, Ge39 2.39", "Si55": "O82 1.63, H88 1.64, Si48 2.33, Ge54 2.45", "F85": "H86 1.22", "H86": "F87 1.07, F85 1.22", "F87": "H86 1.07", "H88": "Si47 1.59, Si55 1.64"}, "hirshfeld_charges_e": {"Si47": 0.12, "Si55": 0.29, "F85": -0.25, "H86": 0.09, "F87": -0.23, "H88": -0.07}, "gap_eV": {"r²SCAN+rVV10": 1.52, "HSE06-D3(BJ)": 1.93}, "dipole_e_Å": -0.27}, {"state": "the path's end", "is": "a minimum", "energy_eV": -1.25, "lengths_Å": {"Si55–F85": 1.65, "F87–H86": 0.94, "Si47–H88": 1.49, "F85–H86": 1.64, "F87–H88": 3.01, "Si55–Si47": 3.62}, "stiff_vibrations_per_cm": [2087, 2093, 2179, 3620, 3765], "bonded_neighbours_Å": {"Si47": "H88 1.49, Ge38 2.36, Ge39 2.37, Ge50 2.38", "Si55": "O82 1.64, F85 1.65, Ge54 2.42, Si48 2.43", "F85": "Si55 1.65", "H86": "F87 0.94", "F87": "H86 0.94", "H88": "Si47 1.49"}, "hirshfeld_charges_e": {"Si47": 0.05, "Si55": 0.32, "F85": -0.15, "H86": 0.15, "F87": -0.17, "H88": -0.1}, "gap_eV": {"r²SCAN+rVV10": 1.64, "HSE06-D3(BJ)": 2.05}, "dipole_e_Å": -0.01}, {"state": "the surface after the step", "is": "a minimum", "lengths_Å": {"Si55–F85": 1.61, "Si47–H88": 1.48, "Si55–Si47": 3.61}, "stiff_vibrations_per_cm": [2087, 2089, 2206, 3783], "bonded_neighbours_Å": {"Si47": "H88 1.48, Ge38 2.36, Ge39 2.37, Ge50 2.38", "Si55": "F85 1.61, O82 1.65, Si48 2.43, Ge54 2.43", "F85": "Si55 1.61", "H88": "Si47 1.48"}, "hirshfeld_charges_e": {"Si47": 0.06, "Si55": 0.32, "F85": -0.19, "H88": -0.09}, "gap_eV": {"r²SCAN+rVV10": 1.64, "HSE06-D3(BJ)": 2.05}, "band_edges_from_the_vacuum_eV": {"r²SCAN+rVV10": {"highest_filled": -4.94, "lowest_empty": -3.3}, "HSE06-D3(BJ)": {"highest_filled": -5.22, "lowest_empty": -3.17}}, "dipole_e_Å": 0.07}, {"state": "the leaving gas", "is": "a molecule of HF", "lengths_Å": {"F87–H86": 0.92}, "stiff_vibrations_per_cm": [4060], "bonded_neighbours_Å": {"H86": "F87 0.92", "F87": "H86 0.92"}, "hirshfeld_charges_e": {"H86": 0.21, "F87": -0.21}, "homo_lumo_gap_eV": {"r²SCAN+rVV10": 9.72, "HSE06-D3(BJ)": 10.73}}]}, "structures": {"about": "Positions in Å of the reacting groups and the atoms that hold them, with the vacuum along +z. The minima and saddles are r²SCAN+rVV10's. The slab is periodic in its plane, so two bonded atoms may be printed a cell apart.", "the path's start": "Ge38 11.06 8.31 12.40; Ge39 8.34 11.07 12.64; Si47 9.76 9.60 13.94; Si48 12.53 12.36 13.83; Ge50 8.80 7.76 15.15; Ge54 13.37 8.84 15.12; Si55 11.61 10.55 15.04; O82 11.19 10.96 16.64; F85 10.69 13.84 17.25; H86 9.91 13.29 17.26; F87 9.03 11.91 17.20; H88 9.85 11.41 16.98", "saddle 1": "Ge38 11.10 8.34 12.43; Ge39 8.32 11.06 12.64; Si47 9.72 9.58 13.97; Si48 12.56 12.37 13.81; Ge50 8.81 7.72 15.19; Ge54 13.41 8.75 15.12; Si55 11.83 10.60 15.19; O82 11.77 10.93 16.79; F85 10.92 13.63 16.66; H86 10.27 13.05 16.14; F87 9.55 12.16 15.47; H88 10.04 10.95 14.94", "saddle 2": "Ge38 11.08 8.32 12.39; Ge39 8.29 11.11 12.62; Si47 9.54 9.45 13.80; Si48 12.57 12.38 13.83; Ge50 8.71 7.69 15.16; Ge54 13.43 8.83 15.18; Si55 11.92 10.75 15.36; O82 11.81 11.00 16.96; F85 10.01 12.31 15.65; H86 9.04 11.63 15.97; F87 8.23 10.97 16.19; H88 10.48 10.13 14.89", "the path's end": "Ge38 11.06 8.32 12.34; Ge39 8.27 11.08 12.55; Si47 9.63 9.56 13.76; Si48 12.59 12.37 14.01; Ge50 8.78 7.80 15.11; Ge54 13.49 8.71 15.21; Si55 12.36 10.77 15.82; O82 13.41 11.15 17.02; F85 10.94 10.72 16.66; H86 9.32 10.95 16.58; F87 8.40 11.12 16.46; H88 10.56 10.47 14.47"}, "run_times": ["search for the step's paths with the learned potential PET-MAD and D3(BJ) (88 atoms): 4,476 s on 16 vCPUs (Intel Xeon).", "starts for a second search with the learned potential PET-MAD and D3(BJ) (88 atoms): 244 s on 8 vCPUs (Intel Xeon).", "searches for saddles and their ends with a learned potential, and not DFT (88 atoms): 36 s on one shared H100.", "single points on a second search's paths with the learned potential PET-MAD and D3(BJ) (88 atoms): 232 s on 4 vCPUs (AMD EPYC).", "search for the lowest product with the learned potential PET-MAD and D3(BJ), 2 runs (86 to 88 atoms): 189 to 288 s each on 16 vCPUs (AMD EPYC, Intel Xeon).", "first guesses at the step's saddles with the learned potential PET-MAD and D3(BJ) (86 atoms): 292 s on 16 vCPUs (AMD EPYC).", "relaxations with a learned potential, and not DFT (86 atoms): 32 s on one shared H100.", "checks of the proposed structures with the learned potential PET-MAD and D3(BJ) (86 atoms): 23 s on 8 vCPUs (Intel Xeon).", "search for adsorbed complexes with the learned potential PET-MAD and D3(BJ), 2 runs (88 atoms): 582 to 610 s each on 16 vCPUs (AMD EPYC).", "single points of a molecule or a capped cluster in HSE06-D3(BJ), ωB97M-V, r²SCAN+rVV10, in a triple-zeta basis, in PySCF, 6 runs (26 to 30 atoms): 257 to 896 s each on 16 vCPUs (AMD EPYC, Intel Xeon).", "single points of a molecule or a capped cluster in HSE06-D3(BJ), ωB97M-V, r²SCAN+rVV10, in a triple-zeta basis, in PySCF, 2 runs (2 atoms): 9 to 10 s each on 8 vCPUs (AMD EPYC)."]}